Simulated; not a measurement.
{"formula": "LiZr3Ir4", "space_group": "I4/mmm", "property": "relaxed structure and formation energy", "method": {"name": "r²SCAN", "program": "our DFT code", "known_error": "On alloys and other crystals with few anions or none in our tests, it missed measured formation enthalpies by 0.05 eV per atom and volumes by 1.5% on average. Its competing phases and elements may have used any of our builds. Put on one zero, their energies agreed within 0.13 meV per atom in nine of ten, but about one magnetic run in fifty ended in another state."}, "notes": ["A learned potential took the relaxation's first steps, and DFT finished it. No distortion of lower symmetry was looked for, except any that an order of spins or orbitals brings, so the crystal may be unstable against one.", "The values with spin–orbit coupling rest on a further run, with no atom moved. All the others leave it out. In our tests on six compounds, our DFT code and VASP differed by 0.01 eV per atom on average in the coupling's effect on the formation energy.", "The hull is built from a list of measured and predicted phases of these elements, in the same method. Most of those were relaxed by a learned potential and then loosely by DFT, which in a few left the potential's cell as it was.", "In our tests the cohesive energies of 22 transition metals missed by 0.4 eV per atom on average, and a compound carries its elements' errors in proportion.", "The states at the Fermi level are averaged over about 0.1 eV.", "A label such as Zr1 counts that element's sites, in the structure's order.", "Our list of phases has no other structure of this formula, so none was compared."], "values": {"formation_energy_eV_per_atom": -0.807, "energy_above_hull_meV_per_atom": 31, "cohesive_energy_eV_per_atom": 6.7, "band_gap_eV": 0.0, "states_at_fermi_level_per_eV_per_atom": 0.34, "unenhanced_sommerfeld_coefficient_mJ_per_K2_per_mol_of_atoms": 0.79, "density_g_per_cm3": 13.09, "volume_Å3_per_atom": 16.65, "magnetic_order": "none", "formation_energy_with_spin_orbit_eV_per_atom": -0.792, "band_gap_with_spin_orbit_eV": 0.0, "states_at_fermi_level_with_spin_orbit_per_eV_per_atom": 0.34, "dimensions_of_bonding": 3, "is_polar": false, "nearest_neighbours_Å": {"Zr–Ir": 2.76, "Li–Ir": 2.78}, "neighbours": {"Li": "8 Ir at 2.78 Å and 4 Zr at 3.12 Å", "Zr1": "8 Ir at 2.78 Å, 4 Li at 3.12 Å and 2 Zr at 3.50 Å", "Zr2": "8 Ir (4 at 2.76 and 4 at 2.85 Å), 5 Zr (4 at 3.12 and 1 at 3.50 Å) and 1 Li at 3.34 Å", "Ir": "6 Zr (2 at 2.76, 2 at 2.78 and 2 at 2.85 Å), 2 Li at 2.78 Å and 4 Ir at 3.12 Å"}, "lowest_mixture_of_other_formulas": [{"formula": "LiZr2Ir3", "space_group": "P-3m1", "share_of_atoms": 0.75, "formation_energy_eV_per_atom": -0.794, "structure_is_by_analogy": true}, {"formula": "ZrIr", "space_group": "Cmcm", "share_of_atoms": 0.25, "formation_energy_eV_per_atom": -0.972, "structure_is_from": "the Materials Project"}], "energy_above_that_mixture_meV_per_atom": 31}, "structure": {"cell": {"a": 4.412, "c": 13.683}, "sites": [["Li", "2a", 0, 0, 0], ["Zr", "2b", 0, 0, 0.5], ["Zr", "4e", 0, 0, 0.2444], ["Ir", "8g", 0, 0.5, 0.1233]], "relaxed_in": "r²SCAN", "before_relaxation": {"source": "a calculated one from the Alexandria database", "space_group": "I4/mmm", "cell": {"a": 4.452, "c": 13.713}, "sites": [["Li", "2a", 0, 0, 0], ["Zr", "2b", 0, 0, 0.5], ["Zr", "4e", 0, 0, 0.2446], ["Ir", "8g", 0, 0.5, 0.123]]}}, "notes_on_the_results": {"notes": ["The formation energy is relative to bcc Li, ω-Zr (lower in r²SCAN than its usual form) and fcc Ir.", "The relaxed crystal is itself among the listed phases, one from Alexandria.", "No lower state came from starting with parallel spins."]}, "run_times": {"relaxation_and_ground_state": ["The learned potential PET-MAD, first guess at the structure, which DFT may not use (8 atoms): 12 s on 4 vCPUs (AMD EPYC).", "Our DFT code, r²SCAN single point, 5 runs (8 atoms): from 8 s (243 k-points, light settings) to 20 s (800 k-points) on 4 vCPUs (Intel Xeon), summing to 68 s.", "Our DFT code, r²SCAN relaxation (8 atoms, 288 k-points, 6 steps): 14 s on 4 vCPUs (Intel Xeon).", "Our DFT code, r²SCAN relaxation (8 atoms, 800 k-points, 4 steps): 15 s on 16 vCPUs (Intel Xeon).", "Our DFT code, r²SCAN single point with band energies (8 atoms, 400 k-points, bands at 172 k-points): 22 s on 4 vCPUs (Intel Xeon).", "Our DFT code, r²SCAN single point with density of states (8 atoms, 147 k-points, 1,176-point k-mesh for the density of states): 18 s on 4 vCPUs (Intel Xeon).", "Our DFT code, r²SCAN+SOC single point with density of states (8 atoms, 147 k-points, 1,176-point k-mesh for the density of states): 25 s on 16 vCPUs (Intel Xeon).", "Together these used 20 vCPU-minutes."]}}